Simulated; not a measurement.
{"material": "I4/mmm ZrAl₃(001) on P6₃/mmc Tb(10-10)", "family": "joints between two conductors", "design": {"substrate": "Tb", "film": "ZrAl3", "fit": 1}, "method": "One abrupt interface between two stoichiometric slabs in vacuum, at 0 K, with the film strained to the substrate. Indices are on the axes of each space group's standard setting. Each crystal was relaxed beforehand in r²SCAN+rVV10 in VASP. The learned potential PET-MAD ranked its faces and endings, and with D3 chose the arrangement, and but for magnetic metals and some other magnets set the film's thinning and inner displacements and each slab's far face, which DFT holds as they are. r²SCAN+rVV10 in our DFT code (PAW, 480 eV, dipole correction) relaxed up to 6 Å on each side of the interface, and the same atoms of each slab alone, for up to three pairs of endings. The values are those of the pair with the highest work of separation less the cost of its two cuts, which is the potential's less what the bare slabs gain in DFT.", "check_against_measurements": {"summary": "The works were compared with published values for 30 pairs. The 6 pairs of solid elements, whose values rest on estimated surface energies, were 0.27 J/m² off (root mean square), but the 24 of a metal on a carbide, nitride or boride, mostly measured as liquid drops and then raised by 28% (the median by which the solid metals' calculated surface energies exceed their liquids' measured surface tensions), were 1.3 J/m² too high on average, and their differences hardly beat predicting none (1.15 against 1.26 J/m²). The work functions of 41 faces, nearly all of elements, were 0.31 eV off, and 0.11 eV too low on average. Works between other compounds, and the distance, are unchecked. About a fifth of the library was added after this comparison: most of its magnets, ordered alloys and semimetals, every crystal of over 24 atoms, and those with Pr, Nd or a noble gas.", "properties": {"work of separation": {"bar": "missed, with an error in a change of 1.18 J/m², against a bar of 0.45 and 1.44 for predicting no change", "least_change_taken_as_resolved": "1.45 J/m²"}, "contact potential": {"bar": "missed, with an error in a change of 0.41 eV, against a bar of 0.30 and 0.82 for predicting no change", "least_change_taken_as_resolved": "0.45 eV"}}}, "known_limit": "Where our DFT code holds a lanthanide's 4f shell in the core, it uses pslibrary's PAW files with an added f projector. That projector was set by agreement with VASP, so a repeat in VASP isn't wholly independent.", "warnings": ["The 4f electrons of Tb are held in the core, as for a trivalent atom, by pslibrary's PAW files with an added f projector that was set by agreement with VASP.", "Nothing tests how far the two crystals would react in time, or whether this interface could be grown. Other faces, endings or oxygen contents can give very different values."], "substrate": {"formula": "Tb", "space_group": "P6_3/mmc", "lattice_lengths_A": [3.636, 3.636, 5.632], "face": "(10-10)", "cells_in_the_ending": 1, "outer_planes_before_relaxing": "Tb, Tb at 1.0 Å", "bare_work_function_eV": 3.4}, "film": {"formula": "ZrAl3", "space_group": "I4/mmm", "lattice_lengths_A": [3.994, 3.994, 17.179], "face": "(001)", "cells_in_the_ending": 1, "outer_planes_before_relaxing": "Al₂, ZrAl at 2.2 Å", "on_the_relaxed_bare_face": "each element's outermost atom lies at a depth of 0.0 Å for Al and 2.2 Å for Zr", "note": "The lattice lengths are the unstrained crystal's, and the bare levels the strained film's.", "bare_work_function_eV": 4.19}, "fit": "4 cells of ZrAl₃(001) on 3 of Tb(10-10), with [1-10] along [0001], in 61.4 Å² and 88 atoms; the film is strained by −0.3% and −3.4% in the plane and +1.2% along its normal", "values": {"work_of_separation_J_per_m2": 2.86, "shortest_distance_across_A": 2.86, "contact_potential_eV": 0.78}, "standard_errors": {}, "definitions": {"work_of_separation_J_per_m2": "The energy to part the interface into two relaxed slabs, with the film still strained.", "shortest_distance_across_A": "The shortest distance between an atom of the substrate and one of the film.", "contact_potential_eV": "The film's work function less the substrate's, on the bare faces that join."}, "search": ["the learned potential PET-MAD, with D3's dispersion, relaxed 32 placings of 2 pairs of endings, and has a work of separation of 2.94 J/m² for this one", "Tb ends, before relaxing and in one cell of its face, in Tb, Tb at 1.0 Å", "ZrAl₃ ends, before relaxing and in one cell of its face, in Al₂, ZrAl at 2.2 Å", "the potential has no spin, and was given Y in place of Tb"], "other_endings": ["in the same DFT with ZrAl₃ ending in ZrAl, Al₂ at 2.2 Å, which ranks 0.50 J/m² behind: contact potential +0.88 eV and work of separation 2.35 J/m², with a bare work function of 4.28 eV for ZrAl₃ and Al–Tb nearest across (its joined cell's furthest atom, of Tb, moved 0.47 Å)"], "bonding": "shortest distance across 2.86 Å (Al–Tb, the film's atom first); contacts within 1.17 times their covalent radii and 0.7 Å of both atoms' shortest: Al–Tb 32.6 per nm² at 2.86–3.20 Å", "structure": {"cell_A": [[0.0, 5.632, 0.0], [-10.908, 0.0, 0.0], [0.0, 0.0, 40.96]], "symbols": "Tb Tb Tb Tb Tb Tb Tb Tb Tb Tb Tb Tb Tb Tb Tb Tb Tb Tb Tb Tb Tb Tb Tb Tb Al Zr Al Al Zr Al Al Al Al Zr Al Al Zr Al Al Al Al Zr Al Al Zr Al Al Al Al Zr Al Al Zr Al Al Al Al Zr Al Al Zr Al Al Al Al Zr Al Al Zr Al Al Al Al Zr Al Al Zr Al Al Al Al Zr Al Al Zr Al Al Al", "substrate_atoms": 24, "positions_from_the_learned_potential_A": [[-5.47, 4.22, 6.74], [-7.29, 1.4, 7.83], [-3.64, 4.22, 9.8], [-5.46, 1.41, 10.87], [-5.43, 4.22, 13.07], [-7.25, 1.41, 13.91], [-3.64, 4.24, 16.59], [-5.74, 1.42, 16.98], [-1.83, 4.22, 6.74], [-3.65, 1.4, 7.83], [-0.01, 4.22, 9.8], [-1.82, 1.41, 10.87], [-1.85, 4.22, 13.07], [-3.64, 1.41, 14.11], [-0.07, 4.24, 16.22], [-1.55, 1.42, 16.99], [-9.11, 4.22, 6.74], [-0.02, 1.4, 7.83], [-7.28, 4.22, 9.8], [-9.09, 1.41, 10.87], [-9.09, 4.22, 13.06], [-0.04, 1.41, 13.9], [-7.21, 4.23, 16.23], [-9.1, 1.42, 16.72], [-6.38, 1.42, 34.22], [-6.38, 4.24, 34.08], [-5.01, 2.83, 32.1], [-7.74, 2.83, 32.1], [-6.37, 4.23, 30.07], [-6.37, 1.42, 29.91], [-5.01, 2.83, 27.79], [-7.74, 2.83, 27.8], [-6.37, 4.23, 25.62], [-6.37, 1.42, 25.53], [-7.75, 2.82, 23.46], [-5.03, 2.82, 23.5], [-6.37, 1.42, 21.4], [-6.39, 4.23, 21.32], [-7.72, 2.83, 19.1], [-4.98, 2.89, 19.31], [-0.93, 1.42, 34.22], [-0.92, 4.24, 34.08], [-10.46, 2.83, 32.1], [-2.28, 2.83, 32.1], [-0.92, 4.23, 30.07], [-0.92, 1.42, 29.91], [-10.46, 2.83, 27.79], [-2.28, 2.83, 27.8], [-0.92, 4.23, 25.62], [-0.92, 1.42, 25.53], [-2.27, 2.82, 23.5], [-10.46, 2.82, 23.45], [-0.93, 1.42, 21.39], [-0.91, 4.23, 21.32], [-2.33, 2.89, 19.31], [-10.49, 2.83, 19.1], [-9.11, 4.24, 34.22], [-9.1, 1.42, 34.08], [-7.74, 0.02, 32.1], [-10.47, 0.01, 32.1], [-9.1, 1.42, 30.07], [-9.1, 4.24, 29.91], [-7.74, 0.01, 27.79], [-10.46, 0.01, 27.8], [-9.1, 1.42, 25.62], [-9.1, 4.23, 25.53], [-10.46, 0.01, 23.46], [-7.75, 0.01, 23.46], [-9.1, 4.24, 21.35], [-9.11, 1.42, 21.14], [-10.49, 0.0, 19.1], [-7.72, 0.01, 19.1], [-3.65, 4.24, 34.22], [-3.65, 1.42, 34.08], [-2.28, 0.02, 32.1], [-5.01, 0.01, 32.1], [-3.65, 1.42, 30.07], [-3.65, 4.24, 29.91], [-2.28, 0.01, 27.79], [-5.01, 0.01, 27.8], [-3.65, 1.42, 25.62], [-3.65, 4.23, 25.53], [-5.03, 0.02, 23.5], [-2.27, 0.02, 23.5], [-3.65, 4.23, 21.49], [-3.65, 1.42, 21.41], [-4.98, 5.57, 19.31], [-2.33, 5.58, 19.31]], "relaxed_positions_A": [[-5.47, 4.22, 6.74], [-7.29, 1.4, 7.83], [-3.64, 4.22, 9.8], [-5.46, 1.41, 10.87], [-5.43, 4.22, 13.08], [-7.2, 1.41, 13.82], [-3.65, 4.23, 16.69], [-5.83, 1.42, 16.9], [-1.83, 4.22, 6.74], [-3.65, 1.4, 7.83], [-0.01, 4.22, 9.8], [-1.82, 1.41, 10.87], [-1.86, 4.22, 13.08], [-3.64, 1.41, 14.06], [-0.2, 4.23, 16.26], [-1.46, 1.42, 16.91], [-9.11, 4.22, 6.74], [-0.02, 1.4, 7.83], [-7.28, 4.22, 9.8], [-9.09, 1.41, 10.87], [-9.1, 4.22, 13.18], [-0.09, 1.41, 13.82], [-7.09, 4.23, 16.26], [-9.1, 1.42, 16.53], [-6.38, 1.42, 34.17], [-6.38, 4.24, 34.02], [-5.01, 2.83, 32.05], [-7.74, 2.83, 32.05], [-6.38, 4.23, 30.01], [-6.38, 1.42, 29.86], [-5.01, 2.83, 27.74], [-7.74, 2.83, 27.74], [-6.38, 4.23, 25.57], [-6.38, 1.42, 25.47], [-7.75, 2.82, 23.39], [-5.02, 2.82, 23.42], [-6.36, 1.42, 21.33], [-6.4, 4.23, 21.25], [-7.75, 2.82, 19.04], [-5.0, 2.88, 19.22], [-0.93, 1.42, 34.17], [-0.93, 4.24, 34.02], [-10.47, 2.83, 32.05], [-2.29, 2.83, 32.05], [-0.92, 4.23, 30.01], [-0.92, 1.42, 29.86], [-10.46, 2.83, 27.74], [-2.28, 2.83, 27.74], [-0.92, 4.23, 25.57], [-0.92, 1.42, 25.47], [-2.28, 2.82, 23.42], [-10.46, 2.82, 23.39], [-0.93, 1.42, 21.33], [-0.9, 4.23, 21.25], [-2.3, 2.88, 19.22], [-10.45, 2.82, 19.04], [-9.11, 4.24, 34.17], [-9.11, 1.42, 34.02], [-7.74, 0.01, 32.05], [-10.47, 0.01, 32.05], [-9.1, 1.42, 30.01], [-9.1, 4.23, 29.86], [-7.74, 0.01, 27.74], [-10.46, 0.01, 27.74], [-9.1, 1.42, 25.57], [-9.1, 4.23, 25.47], [-10.46, 0.02, 23.39], [-7.75, 0.02, 23.39], [-9.1, 4.23, 21.31], [-9.1, 1.42, 21.08], [-10.45, 0.02, 19.04], [-7.75, 0.02, 19.04], [-3.65, 4.24, 34.17], [-3.65, 1.42, 34.02], [-2.28, 0.01, 32.05], [-5.01, 0.01, 32.05], [-3.65, 1.42, 30.01], [-3.65, 4.23, 29.86], [-2.28, 0.01, 27.74], [-5.01, 0.01, 27.74], [-3.65, 1.42, 25.57], [-3.65, 4.23, 25.47], [-5.02, 0.01, 23.42], [-2.28, 0.01, 23.42], [-3.65, 4.23, 21.38], [-3.65, 1.42, 21.32], [-5.0, 5.59, 19.22], [-2.3, 5.59, 19.22]], "largest_force_eV_per_A": 0.04}, "run_times": ["structure search with the learned potential PET-MAD and D3 (88 atoms): 126 s on 16 vCPUs (AMD EPYC).", "r²SCAN+rVV10 relaxation of a slab in our DFT code, 5 runs (24 to 88 atoms): 32 to 235 s each on 16 vCPUs (AMD EPYC).", "r²SCAN+rVV10 single point of a slab in our DFT code, 5 runs (24 to 88 atoms): 29 to 189 s each on 16 vCPUs (AMD EPYC)."]}